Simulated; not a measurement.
{"formula": "LiCr2TiSe6", "space_group": "P-3m1", "property": "vacancy", "of": {"defect": "Ti vacancy", "charge": 0}, "method": {"name": "r²SCAN+rVV10 supercell, relaxed in a fixed cell", "program": "dft", "known_error": "In 25 pure metals the vacancy's energy was 0.3 eV from the measured one on average and up to 1.1 eV off; no alloy or metallic compound was checked, and of magnetic compounds only two oxides, whose O vacancies were 0.3 and 0.9 eV too high."}, "notes": ["The remaining notes are on the crystal's structure and ground state.", "Without a U, r²SCAN+rVV10 can turn an insulating sulfide or selenide with moments into a metal, as r²SCAN did GaV₄S₈ in our tests, though most such metals had no gap in HSE06 either.", "r²SCAN+rVV10 can give a metal moments that are too large, or that the real one lacks, and can choose the wrong order."], "caution": "The crystal's structure or ground state is in some doubt; see the notes after the results.", "values": {"formation_energy_with_its_atom_put_in_its_element_eV": null, "element_as": null, "change_of_net_moment_muB": null}, "structure": {"cell": {"a": 3.583, "c": 17.958}, "sites": [["Li", "1a", 0, 0, 0], ["Cr", "2c", 0, 0, 0.1786], ["Ti", "1b", 0, 0, 0.5], ["Se", "2d", "1/3", "2/3", 0.0958], ["Se", "2d", "1/3", "2/3", 0.4165], ["Se", "2d", "1/3", "2/3", 0.7448]], "relaxed_in": "r²SCAN+rVV10", "starting_structure": "a calculated one, made by putting other elements into a structure from the Materials Project or the Crystallography Open Database and relaxing it with the learned potential PET-OMat"}, "ground_state": {"method": "r²SCAN+rVV10", "program": "dft", "energy_above_hull_meV_per_atom": 22, "magnetic_order": "antiferromagnetic", "kind_of_order_is_decided_in_this_method": false}, "notes_on_the_results": {"notes": ["Its energy isn't settled. Its run on the final, finer k-points didn't finish, which leaves only its energy on the relaxation's. In a supercell of 140 atoms that repeats every 9.5 Å, the calculation gave 5.82 eV for the vacancy, against ω-Ti (space group P6/mmm, lower in r²SCAN+rVV10 than its usual form). The cell's net moment changed by 0.07 μB. A lone vacancy's energy in this crystal may be very different, so nothing here counts as a value. A learned potential (PET-OMat) gave DFT its first guess.", "The remaining notes are on the crystal's structure and ground state.", "The crystal's relaxation moved far from the starting structure.", "The magnetic order is undecided, since the lowest states are too close to rank with confidence."]}, "run_times": {"this_property": ["Choice of a supercell: 2 s on 16 vCPUs (AMD EPYC).", "The learned potential PET-OMat, relaxations of a supercell with a vacancy (139 atoms, 1 defect position): 61 s on 16 vCPUs (Intel Xeon).", "r²SCAN+rVV10 relaxation in a fixed cell, 3 runs (9 k-points, spin-polarised): from 3.3 min to 12 min (both of those: 139 atoms, 6 steps) on 16 vCPUs, summing to 28 min.", "r²SCAN+rVV10 single point, 3 runs (spin-polarised): from 27 s (20 atoms, 63 k-points) to 7.2 min (20 atoms, 525 k-points) on 16 vCPUs, summing to 9.4 min.", "r²SCAN+rVV10 single point, out of memory (139 atoms, 75 k-points, spin-polarised): 25 s on 16 vCPUs (Intel Xeon).", "Together these used 10 vCPU-hours.", "Its runs, timed or not, include those on the perfect crystal, but not any shared ones behind its element's energy."]}}